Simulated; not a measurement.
{"formula": "HfTi2Mo", "space_group": "Immm", "property": "electric field gradients and quadrupole couplings", "method": {"name": "r²SCAN", "program": "dft", "known_error": "In our tests on 74 crystals, 83 quadrupole couplings of various elements lay typically 10% from the measured ones, and within 25% four times in five, though small ones can be far off."}, "notes": ["The gradients are for atoms at rest. Vzz is the tensor's principal value of largest size. A coupling is the size of eQVzz/h, for the isotope's tabulated quadrupole moment Q (Stone, IAEA, INDC(NDS)-0833, 2021).", "Spin–orbit coupling is left out, which can move the gradients at and beside Hf. In our tests it moved some heavy elements' by next to nothing, and Bi's in Bi₂Se₃ by over half."], "caution": "Some of these results are doubtful; see the notes after them.", "values": {"sites": {"Hf": {"Vzz_1e21_V_per_m2": -12.9, "asymmetry": 0.49, "isotope": "177Hf", "quadrupole_coupling_size_MHz": 1050, "highest_NQR_line_MHz": 219}, "Ti": {"Vzz_1e21_V_per_m2": 2.52, "asymmetry": 0.48, "Vzz_axis": "along b", "isotope": "49Ti", "quadrupole_coupling_size_MHz": 15.0, "highest_NQR_line_MHz": 3.14}, "Mo": {"Vzz_1e21_V_per_m2": 6.65, "asymmetry": 0.16, "isotope": "95Mo", "quadrupole_coupling_size_MHz": 3.54, "highest_NQR_line_MHz": 1.06}}}, "structure": {"cell": {"a": 3.247, "b": 4.717, "c": 9.368}, "sites": [["Hf", "2a", 0, 0, 0], ["Ti", "4j", 0.5, 0, 0.2804], ["Mo", "2c", 0.5, 0.5, 0]], "relaxed_in": "r²SCAN", "starting_structure": "a calculated one from the Alexandria database"}, "ground_state": {"method": "r²SCAN", "program": "dft", "energy_above_hull_meV_per_atom": 19, "magnetic_order": "none"}, "notes_on_the_results": {"notes": ["At Hf and Mo, a coarser mesh of k-points may change the gradient by up to a quarter, or by 0.04 × 10²¹ V/m² where it is small."]}, "run_times": {"this_property": ["r²SCAN single point with electric field gradients, 2 runs (4 atoms): 15 s (6,000 k-points) and 33 s (13,824 k-points) on 16 vCPUs (AMD EPYC)."]}}